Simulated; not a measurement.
{"formula": "Ba7AgGa5Se15", "space_group": "P31c", "property": "Bader charges", "method": {"name": "r²SCAN+rVV10, with Bader's analysis of the density", "program": "our DFT code", "known_error": "In our tests on over 100 crystals, our DFT code's and VASP's mean charges of an element differed by 0.01 e in the median, and by about 0.3 e at most, in perchlorates, where our DFT code's match a calculation with all the electrons."}, "notes": ["Sites are numbered by element in the order of the structure's list, and are given only where an element's atoms differ by 0.05 e or more.", "A Bader charge is not an oxidation state: in a salt it's usually smaller, and in an alloy it also counts how the atoms share the space.", "Our own script averages the atoms' charges, and gives any maximum of the density on a bond between two like atoms of a non-metal or metalloid to those atoms.", "The remaining notes are on the crystal's structure and ground state.", "r²SCAN+rVV10 puts Cu's and Ag's filled d levels too high, so such a compound's gap is typically 0.6 to 1.1 eV too narrow, and can close."], "structure": {"cell": {"a": 10.023, "c": 18.683}, "sites": [["Ag", "2b", "1/3", "2/3", -0.0012], ["Ba", "2a", 0, 0, 0.0348], ["Ba", "6c", 0.0263, 0.4244, 0.6487], ["Ba", "6c", 0.08, 0.7269, 0.84], ["Ga", "2a", 0, 0, 0.227], ["Ga", "2b", "1/3", "2/3", 0.2785], ["Ga", "6c", 0.1094, 0.4637, 0.4501], ["Se", "2a", 0, 0, 0.3566], ["Se", "2b", "1/3", "2/3", 0.1541], ["Se", "2b", "1/3", "2/3", 0.7491], ["Se", "6c", 0.0159, 0.7875, 0.675], ["Se", "6c", 0.1049, 0.4388, 0.3211], ["Se", "6c", 0.1189, 0.6899, 0.4984], ["Se", "6c", 0.1209, 0.375, 0.9927]], "relaxed_in": "r²SCAN+rVV10", "starting_structure": "a calculated one from the Materials Project"}, "values": {"mean_charges_e": {"Ag": 0.27, "Ba": 1.48, "Ga": 1.04, "Se": -1.05}, "charges_of_unlike_sites_e": {"Se1": -1.17, "Se2": -1.06, "Se3": -1.44, "Se4": -1.16, "Se5": -1.0, "Se6": -0.92, "Se7": -0.97}, "mean_basin_volumes_Å3": {"Ag": 24.4, "Ba": 28.1, "Ga": 13.8, "Se": 34.8}}, "ground_state": {"method": "r²SCAN+rVV10", "program": "our DFT code", "energy_above_hull_meV_per_atom": 0, "magnetic_order": "none"}, "run_times": {"this_property": ["Our DFT code, r²SCAN+rVV10 single point with Bader charges (56 atoms, 32 k-points): 2.1 min on 16 vCPUs (AMD EPYC)."]}}